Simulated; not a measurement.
{"formula": "SrF2", "space_group": "P6_3/mmc", "property": "refractive index and optical absorption", "method": {"name": "r²SCAN by independent particles, moved to HSE06's gap, without excitons, local fields, phonons or spin–orbit coupling", "program": "dft", "known_error": "In our tests on 54 crystals with direct gaps over 1.2 eV, it missed the refractive index measured below the gap by 3% on average, while Abbe numbers were about a quarter too high, and absorption near the edge was often only half the measured."}, "notes": ["The onsets rest on HSE06's gap, which is too narrow in such halides, and leave out excitons, which lower a real edge and so take back part of that error. In our tests on five, that gap lay from 1.5 eV under the measured edge of absorption to 0.3 above it.", "The remaining notes are on the crystal's structure and ground state.", "A real form can lie above another if it is made at high pressure or temperature. DFT can also misrank two forms, as r²SCAN puts rutile above anatase, and hcp Co above bcc.", "The gap of a halide in r²SCAN is typically 25 to 35% too narrow, by our tests."], "values": {"refractive_index_at_long_wavelengths": 1.53, "electronic_permittivity": 2.35, "refractive_index_at_589_nm": 1.54, "refractive_index_at_589_nm_by_polarisation": {"across c": 1.55, "along c": 1.52}, "birefringence_at_long_wavelengths": 0.031, "birefringence_at_589_nm": 0.032, "abbe_number": 100, "onset_of_direct_absorption_at_1_per_μm_eV": 8.77, "onset_above_band_gap_eV": 0.48, "onset_of_direct_absorption_at_10_per_μm_eV": 9.61, "direct_absorption_at_589_nm_per_μm": 0, "efficiency_of_an_ideal_solar_cell_0.5_μm_thick_by_direct_absorption_percent": 0.0}, "measured": ["Measured on SrF2 (Fm-3m): electronic permittivity 2.08 (square of refractive index, labelled sodium D line).", "Measured on SrF2 (Fm-3m): electronic permittivity 2.07 (on a single crystal).", "Measured on SrF2 (C1, Fm-3m): refractive index 1.442 (at 589 nm).", "Measured on SrF2 (Fm-3m): refractive index 1.44.", "Measured on SrF2 (Fm-3m): refractive index 1.43 (single crystal, at 1064 nm).", "Measured on SrF2 (Fm-3m): refractive index 1.438 (at 538 nm).", "Measured on SrF2 (Fm-3m): refractive index 1.442 (at 589 nm, 298 K)."], "structure": {"cell": {"a": 4.125, "c": 5.694}, "sites": [["Sr", "2c", "1/3", "2/3", 0.25], ["F", "2a", 0, 0, 0], ["F", "2d", "1/3", "2/3", 0.75]], "relaxed_in": "r²SCAN", "starting_structure": "a calculated one from the Materials Project"}, "ground_state": {"method": "r²SCAN", "program": "dft", "energy_above_hull_meV_per_atom": 139, "magnetic_order": "none"}, "notes_on_the_results": {"notes": ["Every transition is moved up by 1.26 eV, which makes the least direct gap 8.29 eV, as in HSE06. That is also its band gap.", "The transition across r²SCAN's least direct gap, at Γ, is weak: its Kane energy 2|p|²/m is 0.76 eV, as a mean over polarisations (0.00 across c and 2.3 along c). The first transition at that point whose mean Kane energy is 1 eV or more lies 0.52 eV higher.", "Direct absorption that is under 1 per μm, but can still matter in a thick piece, begins at the least direct gap of 8.29 eV.", "Some polarisation reaches 1 per μm at 8.33 eV, and at 8.82 eV all of them do, a spread of 0.49 eV. By axis, it is first reached at 8.82 eV across c and 8.33 eV along c.", "Up to 15 eV, the mean ε₂, smoothed, has peaks of 2.7 at 11.4 eV, 2.6 at 12.0 eV, 2.7 at 12.9 eV and 2.7 at 14.2 eV.", "The remaining notes are on the crystal's structure and ground state.", "The crystal lies 139 meV per atom above another structure of this formula, a measured one (COD 9009043) in space group Fm-3m."]}, "run_times": {"this_property": ["HSE06 single point with band energies (6 atoms, 100 k-points, bands at 3 k-points): 9 s on 16 vCPUs (AMD EPYC).", "r²SCAN single point with independent-particle optics, 2 runs (6 atoms, 245 k-points): 5 s (1 k-point for the optics, 25 empty bands) and 49 s (32 empty bands) on 4 vCPUs (AMD EPYC).", "Together these used 6.0 vCPU-minutes."]}}